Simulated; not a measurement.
{"formula": "Nb3MoO8", "space_group": "Cm", "property": "surface energy and work function", "of": {"face": "(1 0 0)", "terminations": ["half a plane of O, with O at 1.46 Å and Nb at 1.92 Å beneath it as cut", "half a plane of O, with NbO at 0.56 Å beneath it as cut"]}, "method": {"name": "r²SCAN on a slab", "program": "dft", "known_error": "In our r²SCAN tests on four faces of Fe and Ni, work functions were 0.25 to 1.0 eV too low, and Fe's mean surface energy matched measurement; other magnets' are untested."}, "notes": ["Those differ slightly, which adds to the error of any difference between the runs, and can by itself fail a check.", "The slab was started in the crystal's magnetic order, and no other was tried at the face.", "The surface stress is rough: in our test on one face of a metal, it went from 0.8 to 1.9 N/m with the mesh and the thickness.", "The moments are sizes, for each element's outermost atoms, however deep those lie. Each is within a sphere whose radius is about 0.4 of its atom's shortest bond, so a change in that bond at the face changes the value by that alone.", "The cut leaves half of one plane on each side, and a face that ends in a whole plane can have very different values.", "The cut breaks 7.3 Nb–O (1.92 to 2.19 Å) and 1.8 Mo–O (2.06 Å) bonds per nm², for the two new faces together.", "The slab's two sides differ, so its energy and stress are their means, and any pair of numbers is in the order of the terminations.", "The slab's atoms weren't shaken in DFT, so any distortion that orders the orbitals at the face may have been missed. In our tests with a U on six faces whose ions have a choice of orbitals, shaking lowered two surface energies, by 12 and 23%.", "The slab is bare and stoichiometric. A learned potential (PET-OMat) chose its cut and starting positions, from which r²SCAN relaxed it, with its middle held. A reconstruction may have been missed, and no other thickness was tried.", "The remaining notes are on the crystal's structure and ground state.", "Without a U, r²SCAN can turn an insulating oxide or halide with moments into a metal.", "r²SCAN can give a metal moments that are too large, or that the real one lacks, and can choose the wrong order."], "caution": "Some of these results are doubtful; see the notes after them.", "values": {"mean_surface_energy_J_per_m2": 1.04, "work_function_eV": [5.66, 4.1], "mean_tensile_surface_stress_averaged_over_directions_N_per_m": 1.4, "outer_atoms_move_out_from_slab_middle_A": [{"O": 0.12}, {"O": -0.13}], "moment_within_spheres_of_topmost_atoms_μB": [{"Mo": 1.16}, {"Mo": {"least": 1.22, "greatest": 1.78}}], "their_moment_within_spheres_in_the_crystal_μB": [{"Mo": 1.25}, {"Mo": 1.25}]}, "structure": {"cell": {"a": 12.126, "b": 4.079, "c": 6.703, "beta": 106.04}, "sites": [["Nb", "2a", 0, 0, 0], ["Nb", "2a", 0.1109, 0, 0.5876], ["Nb", "2a", 0.3217, 0, 0.0085], ["Mo", "2a", 0.4299, 0, 0.5947], ["O", "2a", 0.0657, 0, 0.2823], ["O", "2a", 0.1503, 0, 0.9195], ["O", "2a", 0.2759, 0, 0.6683], ["O", "2a", 0.3654, 0, 0.2918], ["O", "2a", 0.4871, 0, 0.9464], ["O", "2a", 0.6031, 0, 0.5834], ["O", "2a", 0.8267, 0, 0.9848], ["O", "2a", 0.95, 0, 0.6537]], "relaxed_in": "r²SCAN", "starting_structure": "a calculated one from the Alexandria database", "slab": {"atoms": 48, "thickness_A": 11.7, "surface_cell": {"a": 6.7, "b": 8.16, "gamma": 90.0}}}, "ground_state": {"method": "r²SCAN", "program": "dft", "energy_above_hull_meV_per_atom": 131, "magnetic_order": "ferromagnetic"}, "notes_on_the_results": {"notes": ["Relaxed in a learned potential, the crystal itself gains a little by distorting, which may have lowered this surface energy by up to 0.05 J/m².", "In r²SCAN+U (U = 2.7 eV on Mo) the crystal has a gap of 0.38 eV. Here it's relaxed and cut without the U, which our slabs keep only for closed shells, or for magnets with a clear gap. The slab's d or f electrons may still have settled in other orbitals than the crystal's, which isn't checked directly.", "Another cut of this face gives 0.96 J/m², as the mean of its two sides."]}, "run_times": {"this_property": ["The learned potential PET-OMat, first guess at the structure, which DFT may not use (12 atoms): 8 s on 4 vCPUs (Intel Xeon).", "The learned potential PET-OMat, screening and relaxations of candidate slabs, 3 runs (at most 96 atoms): from 52 s (1 face) to 6.9 min (15 faces) on 16 vCPUs (AMD EPYC), summing to 9.3 min.", "r²SCAN relaxation in a fixed cell, 4 runs (spin-polarised, cell with vacuum): from 75 s (24 atoms, 54 k-points, 11 steps) to 4.0 min (48 atoms, 30 k-points, 11 steps) on 16 vCPUs (AMD EPYC), summing to 8.4 min.", "r²SCAN single point, 7 runs (spin-polarised): from 67 s (12 atoms, 2,156 k-points) to 2.4 min (24 atoms, 756 k-points) on 16 vCPUs (AMD EPYC), summing to 12 min.", "r²SCAN relaxation in a fixed cell (72 atoms, 18 k-points, spin-polarised, cell with vacuum, 19 steps): 92 min on 16 vCPUs (AMD EPYC).", "r²SCAN single point (72 atoms, 45 k-points, spin-polarised, cell with vacuum): 42 min on 16 vCPUs (AMD EPYC).", "r²SCAN single point with band energies (72 atoms, 45 k-points, bands at 17 k-points, spin-polarised, cell with vacuum): 52 min on 16 vCPUs (AMD EPYC).", "Together these used 57 vCPU-hours.", "These runs were for 4 cuts of its faces together."]}}